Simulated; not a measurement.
{"formula": "SrPd4Si2", "space_group": "P4_2/mnm", "property": "plasma frequency and Fermi velocity", "method": {"name": "r²SCAN", "program": "The DFT code and BoltzTraP2 26.3.1", "known_error": "In our tests on 28 metals, its plasma frequencies missed the measured ones by 13% in the median and were mostly too high, most of all in the magnets Fe and FeSn, at 1.7 and 2.6 times the measured."}, "notes": ["BoltzTraP2 interpolated the bands from 1485 irreducible k-points. The sums over the Fermi surface are at 300 K, without spin–orbit coupling. The plasma frequency is Drude's, unscreened. All electrons are taken to have one mean free path λ, which isn't calculated. Correlations that make electrons heavier are left out."], "structure": {"cell": {"a": 7.942, "c": 3.766}, "sites": [["Sr", "2a", 0, 0, 0], ["Pd", "8i", 0.1727, 0.5789, 0], ["Si", "4f", 0.2718, 0.2718, 0]], "relaxed_in": "r²SCAN", "starting_structure": "a calculated one from the Alexandria database"}, "values": {"plasma_frequency_eV": 4.28, "rms_fermi_velocity_1e5_m_per_s": 4.7, "resistivity_times_mean_free_path_1e-16_ohm_m2": 14.0, "lowest_plasma_frequency_eV": 3.77, "highest_plasma_frequency_eV": 5.16, "resistivity_times_mean_free_path_along_best_axis_1e-16_ohm_m2": 11.9, "resistivity_times_mean_free_path_along_worst_axis_1e-16_ohm_m2": 15.4}, "ground_state": {"method": "r²SCAN", "program": "dft", "energy_above_hull_meV_per_atom": 45, "magnetic_order": "none"}, "notes_on_the_results": {"notes": ["The plasma frequency is 3.77 eV in the ab plane and 5.16 along c, with a root mean square of 4.28. On their own k-mesh, these sums have 0.54 states per eV and atom at the Fermi level.", "The resistivity times λ is 15.4 × 10⁻¹⁶ Ω m² in the ab plane and 11.9 along c, with a harmonic mean of 14.0."]}, "run_times": {"this_property": ["r²SCAN single point with band energies (14 atoms, 192 k-points, bands at 42 k-points): 23 s on 4 vCPUs (AMD EPYC).", "r²SCAN single point with band energies, 9 runs (14 atoms, 192 k-points): from 11 s (bands at 100 k-points) to 30 s (bands at 742 k-points) on 16 vCPUs (AMD EPYC), summing to 3.3 min.", "BoltzTraP2, band interpolation and Boltzmann transport, 5 runs (14 atoms, 8 bands): from 5 s (42 irreducible k-points) to 23 s (1,485 irreducible k-points) on 4 vCPUs (AMD EPYC), summing to 49 s.", "Together these used 57 vCPU-minutes."]}}